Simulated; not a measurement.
{"formula": "Y3PtAu2", "space_group": "P4/mmm", "property": "Bader charges", "method": {"name": "r²SCAN, with Bader's analysis of the density", "program": "our DFT code", "known_error": "In our tests on over 100 crystals, our DFT code's and VASP's mean charges of an element differed by 0.01 e in the median, and by about 0.3 e at most, in perchlorates, where our DFT code's match a calculation with all the electrons."}, "notes": ["A Bader charge is not an oxidation state: in a salt it's usually smaller, and in an alloy it also counts how the atoms share the space.", "Our own script averages the atoms' charges, and gives any maximum of the density on a bond between two like atoms of a non-metal or metalloid to those atoms.", "Electrons between the atoms, as in an electride, count as an atom's unless the density has a maximum there.", "The values leave out spin–orbit coupling."], "structure": {"cell": {"a": 3.545, "c": 10.692}, "sites": [["Y", "1a", 0, 0, 0], ["Y", "2g", 0, 0, 0.3412], ["Pt", "1d", 0.5, 0.5, 0.5], ["Au", "2h", 0.5, 0.5, 0.1686]], "relaxed_in": "r²SCAN", "starting_structure": "a calculated one from the Alexandria database"}, "values": {"mean_charges_e": {"Y": 1.74, "Pt": -1.9, "Au": -1.66}, "mean_basin_volumes_Å3": {"Y": 15.2, "Pt": 29.2, "Au": 29.8}}, "ground_state": {"method": "r²SCAN", "program": "our DFT code", "energy_above_hull_meV_per_atom": 58, "magnetic_order": "none"}, "run_times": {"this_property": ["Our DFT code, r²SCAN single point with Bader charges (6 atoms, 726 k-points): 15 s on 4 vCPUs (AMD EPYC)."]}}